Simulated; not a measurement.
{"formula": "C8H10Br2N6O2Zn", "space_group": "P-1", "property": "Bader charges", "method": {"name": "r²SCAN+rVV10, with Bader's analysis of the density", "program": "our DFT code", "known_error": "In our tests on over 100 crystals, our DFT code's and VASP's mean charges of an element differed by 0.01 e in the median, and by about 0.3 e at most, in perchlorates, where our DFT code's match a calculation with all the electrons."}, "notes": ["Sites are numbered by element in the order of the structure's list, and are given only where an element's atoms differ by 0.05 e or more.", "A Bader charge is not an oxidation state: in a salt it's usually smaller, and in an alloy it also counts how the atoms share the space.", "Our own script averages the atoms' charges, and gives any maximum of the density on a bond between two like atoms of a non-metal or metalloid to those atoms.", "The remaining notes are on the crystal's structure and ground state.", "In a crystal of molecules, the gap in r²SCAN+rVV10 was typically 35 to 45% narrower than by G₀W₀ in our tests."], "values": {"mean_charges_e": {"Zn": 1.15, "C": 0.9, "O": -1.27, "N": -1.33, "H": 0.35, "Br": -0.64}, "charges_of_unlike_sites_e": {"C1": 0.03, "C2": 1.15, "C3": 1.95, "C4": 0.46, "C5": 1.95, "C6": 0.46, "C7": 1.15, "C8": 0.05, "N1": -1.34, "N2": -1.34, "N3": -1.3, "N4": -1.32, "N5": -1.37, "N6": -1.31, "H1": 0.49, "H2": 0.12, "H3": 0.15, "H4": 0.47, "H5": 0.48, "H6": 0.14, "H7": 0.5, "H8": 0.55, "H9": 0.11, "H10": 0.47}, "mean_basin_volumes_Å3": {"Zn": 12.0, "C": 7.8, "O": 16.9, "N": 14.4, "H": 4.2, "Br": 39.6}}, "structure": {"cell": {"a": 7.087, "b": 7.805, "c": 11.916, "alpha": 86.42, "beta": 75.35, "gamma": 87.97}, "sites": [["Zn", "2i", 0.1362, 0.3581, 0.2463], ["C", "2i", 0.0023, 0.7896, 0.073], ["C", "2i", 0.0247, 0.718, 0.9636], ["C", "2i", 0.0631, 0.0299, 0.355], ["C", "2i", 0.1625, 0.1171, 0.8848], ["C", "2i", 0.2809, 0.1678, 0.0496], ["C", "2i", 0.285, 0.8173, 0.405], ["C", "2i", 0.3806, 0.1065, 0.358], ["C", "2i", 0.4264, 0.9347, 0.3899], ["O", "2i", 0.0984, 0.936, 0.6641], ["O", "2i", 0.4112, 0.1472, 0.1021], ["N", "2i", 0.1073, 0.8649, 0.3899], ["N", "2i", 0.1163, 0.262, 0.0944], ["N", "2i", 0.1856, 0.63, 0.916], ["N", "2i", 0.2024, 0.1509, 0.3419], ["N", "2i", 0.2994, 0.0952, 0.9454], ["N", "2i", 0.4868, 0.7734, 0.6553], ["H", "2i", 0.0065, 0.7732, 0.393], ["H", "2i", 0.1134, 0.7683, 0.1203], ["H", "2i", 0.1901, 0.0556, 0.803], ["H", "2i", 0.2016, 0.5753, 0.8391], ["H", "2i", 0.297, 0.6165, 0.9549], ["H", "2i", 0.3034, 0.6837, 0.4304], ["H", "2i", 0.3501, 0.8059, 0.6485], ["H", "2i", 0.4184, 0.0129, 0.9195], ["H", "2i", 0.4301, 0.0995, 0.5991], ["H", "2i", 0.4878, 0.3471, 0.3141], ["Br", "2i", 0.1456, 0.4828, 0.6468], ["Br", "2i", 0.3891, 0.5689, 0.1813]], "relaxed_in": "r²SCAN+rVV10", "starting_structure": "a measured one from the Crystallography Open Database"}, "ground_state": {"method": "r²SCAN+rVV10", "program": "our DFT code", "energy_above_hull_meV_per_atom": 98, "magnetic_order": "none"}, "notes_on_the_results": {"notes": ["The remaining notes are on the crystal's structure and ground state.", "Its volume ends 5% smaller than in the measured structure from which it began. The calculation leaves out thermal and zero-point expansion."]}, "run_times": {"this_property": ["Our DFT code, r²SCAN+rVV10 single point with Bader charges (58 atoms, 72 k-points): 26 s on 16 vCPUs (AMD EPYC)."]}}